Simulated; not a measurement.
{"formula": "ErPdSb", "space_group": "F-43m", "property": "the elastic constants, and the bulk, shear and Young's moduli", "method": {"name": "small strains, starting from the crystal as relaxed in PBEsol", "program": "our DFT code", "run_in": "PBEsol", "as_run": ["Our DFT code strained the relaxed crystal, in PBEsol."], "in_general": "The cell is strained slightly along each independent direction, its atoms are relaxed, and the elastic constants are read from the stresses, in the ground state's own method and magnetic order. The moduli are Hill's means for a dense polycrystal at 0 K. They say how a perfect crystal gives at first, and nothing of when it yields or breaks. Our DFT code, VASP or ABINIT gives the forces and stresses, and our own scripts fit the constants to them. Outside our DFT code they also relax the atoms, and they correct VASP's stress for its cutoff.", "caveats": ["Our PAW files hold the 4f electrons of Er in the core, as those of a trivalent ion, so its 4f moments and levels are left out unless a method treats that shell by name."]}, "notes": ["Our DFT code strained the relaxed crystal, in PBEsol."], "structure": {"cell": {"a": 6.463}, "sites": [["Er", "4a", 0, 0, 0], ["Pd", "4c", 0.25, 0.25, 0.25], ["Sb", "4b", 0.5, 0.5, 0.5]], "relaxed_in": "PBEsol", "starting_structure": "a calculated one from the Materials Project"}, "values": {"bulk_modulus_in_GPa": 103, "shear_modulus_in_GPa": 51, "Young's_modulus_in_GPa": 131}, "notes_on_the_results": {"notes": ["Elastic constants in GPa (atoms relaxed under strains of about 1%): C₁₁ = 164, C₁₂ = 72.8, C₄₄ = 54.3.", "A polycrystal, by Hill's mean: bulk modulus 103 GPa, shear modulus 50.6 GPa, Young's modulus 131 GPa, Poisson's ratio 0.29."]}, "run_times": {"this_calculation": ["Our DFT code, PBEsol relaxation in a fixed cell for the elastic constants, 2 runs (3 atoms, 16×16×16 k-mesh, 4 steps): 18 to 28 s each on 16 vCPUs (AMD EPYC)."]}}